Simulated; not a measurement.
{"formula": "BaZrO3", "space_group": "Pm-3m", "property": "the optical frequencies, with the atoms that move in each", "method": {"name": "lattice dynamics at Γ, starting from the crystal as relaxed in r²SCAN+D4", "program": "our DFT code", "run_in": "r²SCAN+D4", "as_run": ["Our DFT code calculated the vibrations at Γ from displacements in r²SCAN+D4, for the relaxed crystal."], "in_general": "The harmonic frequencies at the zone centre of the primitive cell are calculated in the ground state's own method and magnetic order, for a metal or an insulator. They leave out the longitudinal shift, anharmonicity and the rest of the zone, so they can't show that a crystal is stable. Against 15 or more crystals' measurements, r²SCAN's and HSE06's highest frequency was typically 2 or 3% off, more if soft. Our DFT code gives the force constants, or VASP the forces on displaced atoms, from which our own scripts take them. The scripts impose the crystal's symmetry and the acoustic sum rule, and find the modes."}, "notes": ["Our DFT code calculated the vibrations at Γ from displacements in r²SCAN+D4, for the relaxed crystal."], "structure": {"cell": {"a": 4.198}, "sites": [["Ba", "1a", 0, 0, 0], ["Zr", "1b", 0.5, 0.5, 0.5], ["O", "3c", 0, 0.5, 0.5]], "relaxed_in": "r²SCAN+D4", "starting_structure": "a measured one from the Crystallography Open Database"}, "values": {"lowest_optical_vibration_at_Γ_in_cm⁻¹": 105, "highest_vibration_at_Γ_without_the_longitudinal_shift_in_cm⁻¹": 501}, "notes_on_the_results": {"notes": ["Optical vibrations at Γ in cm⁻¹, each with the element that has the largest share of its kinetic energy: 105 (×3, 45% Ba), 198 (×3, 100% O), 200 (×3, 54% Zr), 501 (×3, 99% O). In a polar crystal these are the transverse frequencies.", "Each element's frequency in cm⁻¹, if one of its atoms moved in every primitive cell, all in step, with the other atoms held, as a root mean square over sites and directions: Ba 86, Zr 160 and O 320. The root mean square of all the frequencies at Γ, with the three acoustic ones as zero, is 261 cm⁻¹."]}, "run_times": {"this_calculation": ["Our DFT code, r²SCAN+D4 finite-difference Γ-point phonons with their ground state (5 atoms, 128 k-points): 14 s on 4 vCPUs (Intel Xeon)."]}}